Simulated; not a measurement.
{"formula": "Li2CuSn2", "space_group": "I4_1/amd", "property": "Seebeck coefficient against doping and temperature", "of": {"carriers": "holes"}, "method": {"name": "Boltzmann equation at a constant relaxation time, on r²SCAN's bands with spin–orbit coupling", "program": "The DFT code and BoltzTraP2 26.3.1", "known_error": "In our tests on six undoped semimetals at 300 K, it had the wrong sign in four, and missed the measured coefficients by 9 to 177 μV/K. In later tests with the DFT code on ScAs and WSi₂, whose bands overlap by over 1 eV, it had the right signs, and missed their small coefficients by up to 7 μV/K. Our only test on a doped crystal whose bands overlap by over 0.1 eV in r²SCAN was Cu₃SbSe₄, which is really a semiconductor, and there it missed measured coefficients by up to 340 μV/K."}, "notes": ["Each mass is that of one parabolic band with as many holes and the same conductivity or Seebeck coefficient. Those are of the holes alone, and count the undoped crystal's own among them.", "The values without an axis are for grains of all orientations side by side.", "While one sign of carrier conducts, the coefficient depends on how the relaxation time changes with energy, and not on its length. The second set of values has scattering in proportion to the density of states, which in doped crystals missed measurements by more, nearly always falling short, and sometimes had the wrong sign. Among undoped semimetals it had the measured sign in CoSi, NbP, NbAs, TaAs and ScAs, but on r²SCAN's bands not in Fe₂VAl.", "Doping only moves the Fermi level in the static crystal's bands, which is crude at 10²¹ per cm³. Phonon drag and polarons are left out, and whether the crystal can be so doped or so heated isn't calculated."], "caution": "Some of these results are doubtful; see the notes after them.", "structure": {"origin_choice": 2, "cell": {"a": 4.422, "c": 19.245}, "sites": [["Li", "8e", 0, 0.25, 0.0487], ["Cu", "4a", 0, 0.75, 0.125], ["Sn", "8e", 0, 0.25, 0.1984]], "relaxed_in": "r²SCAN", "starting_structure": "a calculated one from the Materials Project"}, "values": {"seebeck_coefficient_microvolt_per_K": null}, "ground_state": {"method": "r²SCAN", "program": "dft", "energy_above_hull_meV_per_atom": 0, "magnetic_order": "none"}, "notes_on_the_results": {"notes": ["The interpolation puts a band edge 58 meV beyond every calculated level, which is more than our check allows. So the figures are only a guide, and aren't counted as this crystal's values.", "The undoped crystal's own electrons and holes change the coefficient by 10 μV/K or more up to 10²¹ per cm³ at 300 K, up to 10²¹ at 600 K and up to 10²¹ at 900 K, and the second set's often at heavier doping and lower temperature too. Those values hang on the overlap, and on giving electrons and holes the same relaxation time. r²SCAN can close a real gap.", "The bands have an overlap of 3.65 eV, against an overlap of 3.68 eV without spin–orbit coupling. A narrow gap or an overlap can change much with the method, and these results with it.", "Within 0.3 eV of their top, the valence bands have maxima at a point near k = (0, 0, 0.19) (2 valleys) and at Γ (one valley, 0.24 eV lower). Here k is in the reciprocal axes of the conventional cell. Valleys with a barrier of under 15 meV between them count as one.", "BoltzTraP2 interpolated the bands from 696 k-points that symmetry leaves distinct, and misses further points in and around the overlap by about 11 meV.", "If the real crystal has a gap, even HSE06 may leave it too narrow or closed, since the structure was relaxed without one, which can move the bonds that set it.", "The undoped values hang on the overlap, and the coefficient above all on the assumption that electrons and holes have the same relaxation time. At 600 and 900 K the two sets disagree even in its sign, so the bands alone don't settle it.", "The highest power factor is sought among the dopings of 10¹⁷ to 10²¹ per cm³ that give the coefficient the carriers' own sign, and leave the Fermi level within 0.5 eV of the overlap. At 300 K it is still rising at one of those limits. At 300, 600 and 900 K its coefficient is under 100 μV/K in size, so the carriers' own conduction of heat would leave a poor thermoelectric."]}, "run_times": {"this_property": ["r²SCAN+SOC single point with band energies, 4 runs (10 atoms, 400 k-points): from 17 s (bands at 30 k-points) to 62 s (bands at 263 k-points) on 16 vCPUs (Intel Xeon), summing to 3.1 min.", "BoltzTraP2, band interpolation and Boltzmann transport (10 atoms, 17 bands, 696 irreducible k-points): 22 s on 4 vCPUs (Intel Xeon).", "BoltzTraP2, band interpolation and search for valleys (10 atoms, 17 bands, 696 irreducible k-points): 13 s on 4 vCPUs (Intel Xeon).", "Together these used 52 vCPU-minutes."]}}